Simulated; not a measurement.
{"formula": "Sr2CuAsP", "space_group": "Pmmn", "property": "band gap", "method": {"name": "HSE06, without phonons or spin–orbit coupling", "program": "dft", "known_error": "In our tests HSE06 closed several narrow gaps, of up to 0.3 eV, and an optical one of 0.75 eV. A zero can also be false where the real crystal has a lower symmetry."}, "values": {"band_gap_eV": 0.0}, "structure": {"origin_choice": 2, "cell": {"a": 4.006, "b": 8.297, "c": 7.528}, "sites": [["Sr", "4e", 0.25, 0.0175, 0.245], ["Cu", "2a", 0.25, 0.25, 0.5933], ["As", "2a", 0.25, 0.25, 0.9057], ["P", "2b", 0.25, 0.75, 0.5525]], "relaxed_in": "r²SCAN+rVV10", "starting_structure": "a calculated one from the Alexandria database"}, "ground_state": {"method": "r²SCAN+rVV10", "program": "dft", "energy_above_hull_meV_per_atom": 69, "band_gap_eV": 0.0, "magnetic_order": "none"}, "run_times": {"this_property": ["HSE06 single point with band energies (10 atoms, 72 k-points, bands at 8 k-points): 22 s on 16 vCPUs (AMD EPYC)."]}}